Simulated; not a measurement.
{"material": "amorphous SiO₂/largely crystalline HfO₂ with an oxide layer of 50% Ca and 50% Sc", "family": "dipole layers between amorphous silica and largely crystalline hafnia", "design": {"dopant": "Sc", "codopant": "Ca", "share": 50}, "added_cations_1e14_per_cm2": {"Ca": 3.63, "Sc": 3.63}, "method": "Learned potentials made this structure. NEP89 quenched the two films, and PET-MAD relaxed them, and then, with every mass set to 25 u, melted the middle of the stack at 5000 K, held it at 3200 K for 4.5 ps, cooled it to 1400 K in 9 ps and then to 100 K, and relaxed it. r²SCAN at 500 eV (PAW, Γ point, dipole correction) then relaxed it for up to 12 steps, towards 0.12 eV/Å. Atoms tagged 0 stayed where the potentials put them, and those tagged 2 moved as one body. The undoped stacks' and crystalline oxides' values were calculated beforehand in the DFT code, with the same PAW files. A threshold shift is the vacuum step of a blank, which is the same stack with a layer of HfO₂, less this stack's.", "check_against_measurements": "This method missed its check: for six elements, differences between mean shifts were 0.32 V off, where 0.25 was allowed and predicting no change gives 0.44. That supports a large change's direction, and not its size. The other quantities are unchecked. No measured shift was compared for Ca. Measured with Sc alone, in other stacks: −0.05 V for a whole film of its oxide, with fixed charge taken out (Adachi et al., ECS Transactions 11(4), 157, 2007).", "limits": "There is no silicon channel, gate metal or fixed charge, and the layer was put at the interface by hand. The potentials have no explicit long-range electrostatics. PET-MAD's energies favour large dipoles more than r²SCAN's do, so it probably exaggerates differences between layers. The slab's free faces can set its gap. The melt's height is fixed by an assumed volume for each oxide, which the added thickness mostly repeats.", "note": "This is one small glass. Its step scatters from glass to glass by 0.6 to 1.2 V, depending on the layer, so only the mean of many is a prediction. A state's shares are as the DFT code divides it among the atoms, and another division would give other shares.", "zero_of_the_shifts": "The blank only adds HfO₂ to HfO₂, which should shift nothing, yet its vacuum step lies 0.26 ± 0.05 V from that of the stack with no layer, for an unknown cause. So the zero of these shifts is unsure by about that much, and those from the blank were mostly more negative than the measured ones.", "threshold_shift_of_all_cells_V": {"mean": -0.496, "standard_error": 0.076, "cells": 128, "mean_from_the_stack_with_no_layer": -0.231}, "r2SCAN": {"vacuum_step_hafnia_less_silica_eV": -1.284, "slab_gap_eV": 4.077, "highest_filled_state_shares": {"O": 0.94, "Si": 0.0, "Hf": 0.04, "Ca": 0.0, "Sc": 0.02}, "lowest_empty_state_shares": {"O": 0.39, "Si": 0.0, "Hf": 0.6, "Ca": 0.0, "Sc": 0.01}, "threshold_shift_V": -0.099, "largest_force_left_eV_per_angstrom": 0.095, "dopants": {"Ca": {"effective_coordination_number": 5.19, "oxygen_bond_angstrom": 2.394, "share_of_its_oxygens_on_Si": 0.75, "share_of_its_oxygens_on_Hf": 0.35}, "Sc": {"effective_coordination_number": 5.99, "oxygen_bond_angstrom": 2.158, "share_of_its_oxygens_on_Si": 0.52, "share_of_its_oxygens_on_Hf": 0.57}}, "Si_O_Si_bridges": 41, "oxygens_on_one_Si": 15, "O_O_bonds": 0}, "structure_from_the_learned_potentials": {"cell_angstrom": [10.5, 10.5, 29.0], "elements": "O O O O O O O O Si O Si O O O Si O Si O O Si O Si O O Si Si Si O O O Si O O O Si O Si O O O Si O O O O O O O O Si Si Si Si O Si O O O O Si O O Si O Si O Si O O O Si Si Hf O O Hf Hf O O O O Hf O O O O O Hf O Hf O O O O Hf O O Hf O Hf O Hf O O O O O O Hf O O O O Hf Hf Hf O Hf O O Hf O O O Hf O Hf O O O Hf Hf O O Hf O Hf O O O Hf O Hf O O Ca Ca Sc O O O O O Sc O Ca Ca Sc O O Sc O", "tags": "001010101101101100101000000111100101010101101000101000101111001110101011212122221212212111121121211212122211222212112122112122122122112111121211111111111111111111", "positions_angstrom": [[5.346, 7.885, 5.695], [6.791, 5.822, 6.096], [1.956, 8.832, 17.593], [0.037, 2.566, 6.911], [5.95, 3.319, 11.812], [3.437, 4.273, 8.33], [9.454, 6.136, 12.216], [1.665, 0.792, 5.943], [4.126, 8.688, 12.971], [6.223, 0.806, 10.536], [1.586, 2.216, 6.705], [6.942, 4.722, 9.879], [9.353, 10.168, 12.703], [2.336, 8.826, 7.441], [7.139, 10.344, 9.572], [1.841, 3.127, 10.302], [7.77, 0.373, 6.544], [4.191, 5.452, 6.071], [4.307, 5.43, 10.73], [1.474, 7.513, 7.918], [4.027, 8.868, 14.631], [8.383, 5.905, 6.365], [7.542, 0.557, 8.139], [5.347, 9.317, 7.891], [9.937, 8.491, 6.155], [5.214, 8.133, 9.006], [2.143, 9.734, 6.08], [0.2, 3.845, 12.185], [5.767, 8.668, 12.851], [4.148, 7.954, 10.136], [9.167, 0.714, 11.537], [5.153, 6.782, 8.091], [8.458, 3.424, 8.23], [5.996, 1.085, 13.305], [2.932, 2.97, 9.145], [3.477, 10.143, 12.436], [5.375, 6.476, 6.493], [9.686, 8.0, 16.179], [8.534, 5.994, 7.99], [3.278, 7.466, 12.306], [9.028, 3.075, 6.732], [1.385, 0.549, 19.852], [9.844, 4.945, 9.995], [8.937, 9.77, 6.244], [1.67, 5.817, 11.361], [9.098, 7.178, 5.618], [3.725, 9.862, 5.639], [1.899, 6.135, 7.138], [8.568, 10.241, 10.363], [8.52, 4.809, 9.1], [8.293, 7.563, 15.44], [2.922, 4.879, 6.899], [5.168, 9.394, 6.263], [10.449, 7.977, 7.609], [8.497, 1.788, 15.682], [0.84, 8.941, 5.376], [6.648, 8.745, 9.736], [10.478, 1.462, 10.986], [8.105, 1.94, 11.901], [1.009, 2.561, 11.544], [6.382, 10.398, 5.83], [2.355, 1.893, 8.091], [3.042, 6.756, 10.781], [4.443, 2.892, 9.883], [6.427, 1.716, 11.903], [8.192, 1.866, 6.035], [2.457, 0.468, 13.38], [2.261, 3.598, 6.107], [1.936, 7.201, 9.448], [8.988, 4.465, 5.88], [0.129, 5.386, 11.41], [5.362, 4.19, 10.475], [3.902, 2.341, 23.199], [9.987, 9.469, 18.359], [2.612, 4.094, 23.569], [5.953, 7.604, 18.028], [1.236, 4.093, 22.099], [0.114, 9.343, 21.803], [7.894, 5.836, 21.608], [7.888, 9.338, 21.608], [5.181, 0.026, 16.287], [3.898, 9.341, 23.2], [1.786, 7.635, 19.921], [5.367, 5.842, 21.801], [5.052, 7.591, 23.62], [6.714, 4.143, 19.976], [2.64, 9.341, 21.616], [8.521, 4.707, 16.449], [6.196, 2.282, 18.095], [5.344, 4.238, 18.058], [7.83, 0.349, 15.452], [7.858, 7.59, 23.561], [6.732, 0.574, 20.005], [4.527, 8.882, 18.631], [1.235, 7.594, 22.101], [3.846, 3.843, 19.318], [2.607, 0.591, 23.571], [2.749, 9.481, 19.386], [9.179, 0.867, 19.67], [3.904, 5.841, 23.197], [8.906, 1.97, 17.3], [6.487, 4.093, 22.094], [7.005, 5.547, 17.763], [10.299, 7.594, 23.624], [5.054, 4.092, 23.622], [2.61, 7.594, 23.572], [1.332, 2.51, 17.956], [3.252, 0.72, 17.812], [9.147, 9.341, 23.192], [2.644, 5.845, 21.616], [0.116, 2.344, 21.803], [5.363, 9.344, 21.804], [9.147, 3.906, 19.243], [9.148, 2.342, 23.193], [5.38, 0.334, 18.343], [0.068, 0.873, 18.113], [5.05, 0.593, 23.624], [2.777, 2.135, 19.452], [7.857, 0.594, 23.557], [10.297, 0.592, 23.621], [0.25, 7.632, 18.0], [1.581, 5.924, 17.963], [7.86, 4.095, 23.57], [6.795, 7.394, 19.843], [6.48, 0.593, 22.092], [7.89, 2.35, 21.609], [8.364, 9.443, 19.584], [0.119, 5.844, 21.808], [10.301, 4.091, 23.623], [4.073, 0.642, 19.995], [1.233, 0.593, 22.099], [9.148, 5.84, 23.195], [9.496, 5.917, 17.833], [3.096, 1.142, 14.755], [6.482, 7.593, 22.091], [6.998, 9.425, 18.149], [2.796, 5.754, 19.507], [0.595, 0.38, 16.279], [9.365, 7.525, 19.672], [2.642, 2.339, 21.617], [8.218, 5.783, 19.532], [5.364, 2.344, 21.803], [7.792, 2.348, 19.457], [1.471, 4.172, 20.002], [9.704, 1.843, 14.589], [8.025, 8.226, 12.007], [8.574, 4.019, 13.138], [0.403, 4.302, 18.216], [1.294, 10.004, 13.928], [10.338, 4.1, 16.206], [1.917, 1.875, 12.684], [7.596, 3.16, 15.376], [8.194, 8.562, 14.193], [2.987, 10.025, 16.087], [4.616, 3.889, 16.363], [5.209, 2.125, 15.213], [1.236, 2.454, 15.451], [9.916, 10.074, 14.659], [6.81, 7.803, 16.138], [8.323, 5.964, 14.987], [6.223, 9.58, 14.714], [4.504, 6.184, 18.462]]}, "structure_after_r2SCAN": {"cell_angstrom": [10.5, 10.5, 29.0], "elements": "O O O O O O O O Si O Si O O O Si O Si O O Si O Si O O Si Si Si O O O Si O O O Si O Si O O O Si O O O O O O O O Si Si Si Si O Si O O O O Si O O Si O Si O Si O O O Si Si Hf O O Hf Hf O O O O Hf O O O O O Hf O Hf O O O O Hf O O Hf O Hf O Hf O O O O O O Hf O O O O Hf Hf Hf O Hf O O Hf O O O Hf O Hf O O O Hf Hf O O Hf O Hf O O O Hf O Hf O O Ca Ca Sc O O O O O Sc O Ca Ca Sc O O Sc O", "tags": "001010101101101100101000000111100101010101101000101000101111001110101011212122221212212111121121211212122211222212112122112122122122112111121211111111111111111111", "positions_angstrom": [[5.346, 7.885, 5.695], [6.791, 5.822, 6.096], [1.928, 8.713, 17.373], [0.037, 2.566, 6.911], [5.995, 3.262, 11.783], [3.437, 4.273, 8.33], [9.448, 6.113, 12.111], [1.665, 0.792, 5.943], [4.143, 8.626, 12.829], [6.192, 0.769, 10.464], [1.586, 2.216, 6.705], [6.972, 4.715, 9.912], [9.535, 10.064, 12.55], [2.336, 8.826, 7.441], [7.118, 10.302, 9.532], [1.854, 3.12, 10.304], [7.77, 0.373, 6.544], [4.191, 5.452, 6.071], [4.337, 5.399, 10.715], [1.474, 7.513, 7.918], [4.061, 8.802, 14.478], [8.383, 5.905, 6.365], [7.542, 0.557, 8.139], [5.347, 9.317, 7.891], [9.937, 8.491, 6.155], [5.214, 8.133, 9.006], [2.143, 9.734, 6.08], [0.151, 3.792, 12.129], [5.777, 8.592, 12.677], [4.134, 7.928, 10.115], [9.193, 0.645, 11.455], [5.153, 6.782, 8.091], [8.458, 3.424, 8.23], [5.97, 0.964, 13.211], [2.932, 2.97, 9.145], [3.491, 10.073, 12.268], [5.375, 6.476, 6.493], [9.678, 7.883, 15.945], [8.534, 5.994, 7.99], [3.252, 7.393, 12.26], [9.028, 3.075, 6.732], [1.371, 0.424, 19.621], [9.884, 4.91, 9.932], [8.937, 9.77, 6.244], [1.685, 5.738, 11.306], [9.098, 7.178, 5.618], [3.725, 9.862, 5.639], [1.899, 6.135, 7.138], [8.541, 10.168, 10.317], [8.52, 4.809, 9.1], [8.285, 7.438, 15.204], [2.922, 4.879, 6.899], [5.168, 9.394, 6.263], [10.449, 7.977, 7.609], [8.525, 1.661, 15.439], [0.84, 8.941, 5.376], [6.655, 8.696, 9.707], [10.411, 1.472, 10.801], [8.098, 1.82, 11.873], [0.942, 2.51, 11.463], [6.382, 10.398, 5.83], [2.355, 1.893, 8.091], [3.033, 6.708, 10.744], [4.454, 2.874, 9.866], [6.426, 1.636, 11.844], [8.192, 1.866, 6.035], [2.472, 0.363, 13.24], [2.261, 3.598, 6.107], [1.922, 7.195, 9.446], [8.988, 4.465, 5.88], [0.14, 5.337, 11.36], [5.375, 4.157, 10.469], [3.887, 2.211, 22.959], [9.962, 9.351, 18.126], [2.598, 3.964, 23.329], [5.931, 7.48, 17.791], [1.221, 3.963, 21.859], [0.099, 9.214, 21.563], [7.879, 5.707, 21.368], [7.873, 9.208, 21.368], [5.205, -0.048, 16.081], [3.883, 9.211, 22.96], [1.762, 7.509, 19.69], [5.352, 5.712, 21.561], [5.037, 7.462, 23.38], [6.702, 4.02, 19.743], [2.625, 9.212, 21.376], [8.503, 4.559, 16.24], [6.184, 2.173, 17.849], [5.321, 4.131, 17.856], [7.885, 0.206, 15.243], [7.843, 7.46, 23.321], [6.715, 0.451, 19.763], [4.5, 8.762, 18.361], [1.22, 7.464, 21.861], [3.828, 3.72, 19.108], [2.592, 0.462, 23.331], [2.743, 9.358, 19.157], [9.158, 0.751, 19.445], [3.889, 5.711, 22.957], [8.905, 1.857, 17.065], [6.472, 3.963, 21.854], [6.988, 5.431, 17.53], [10.284, 7.464, 23.384], [5.039, 3.962, 23.382], [2.595, 7.464, 23.332], [1.325, 2.389, 17.73], [3.24, 0.598, 17.592], [9.132, 9.211, 22.952], [2.629, 5.715, 21.376], [0.101, 2.214, 21.563], [5.348, 9.214, 21.564], [9.122, 3.783, 18.983], [9.134, 2.213, 22.953], [5.369, 0.207, 18.108], [0.055, 0.756, 17.905], [5.035, 0.463, 23.384], [2.768, 2.009, 19.217], [7.842, 0.464, 23.317], [10.282, 0.463, 23.381], [0.228, 7.51, 17.783], [1.567, 5.806, 17.73], [7.845, 3.965, 23.33], [6.769, 7.271, 19.606], [6.465, 0.464, 21.852], [7.876, 2.221, 21.369], [8.346, 9.325, 19.347], [0.104, 5.715, 21.568], [10.286, 3.961, 23.383], [4.056, 0.51, 19.77], [1.218, 0.463, 21.859], [9.133, 5.711, 22.955], [9.479, 5.798, 17.604], [3.113, 1.085, 14.581], [6.468, 7.463, 21.851], [6.986, 9.291, 17.919], [2.772, 5.63, 19.273], [0.623, 0.264, 16.094], [9.344, 7.405, 19.443], [2.627, 2.21, 21.377], [8.196, 5.664, 19.297], [5.349, 2.214, 21.563], [7.772, 2.223, 19.217], [1.449, 4.053, 19.764], [9.761, 1.682, 14.394], [8.085, 8.141, 11.798], [8.425, 4.051, 12.924], [0.392, 4.183, 17.98], [1.431, 9.818, 13.893], [10.318, 3.984, 15.981], [1.804, 1.722, 12.57], [7.615, 3.024, 15.112], [8.201, 8.445, 13.966], [2.911, 9.907, 15.87], [4.58, 3.817, 16.17], [5.188, 2.038, 15.076], [1.238, 2.374, 15.24], [9.975, 9.914, 14.514], [6.812, 7.683, 15.911], [8.299, 5.833, 14.78], [6.241, 9.508, 14.522], [4.49, 6.066, 18.266]]}, "run_times": ["melt and quench of 2 cells with the learned potential PET-MAD, 64 runs (162 atoms): 2,606 to 8,072 s each on 4 vCPUs (AMD EPYC, Intel Xeon).", "r²SCAN relaxation, 128 runs (162 atoms): 84 to 991 s each on 16 vCPUs (AMD EPYC, Intel Xeon).", "HSE06 single point, 4 runs (162 atoms): 425 to 813 s each on 16 vCPUs (AMD EPYC, Intel Xeon)."]}